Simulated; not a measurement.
{"formula": "TiCoRuSn", "space_group": "F-43m", "property": "orbital make-up of the electronic states", "method": {"name": "r²SCAN, with Löwdin's projections of the states", "program": "our DFT code", "known_error": "In our tests on 61 crystals, our DFT code and VASP agreed within 0.05 eV on a centre and 1 point on a share nine times in ten, but another choice of orbitals often changes a share by 10 to 60% of itself, and typically moves a centre by 0.1 eV, or by 0.3 for an early metal's d and 0.7 for a metal's p."}, "notes": ["Our DFT code projects the states on free atoms' orbitals, made orthogonal by Löwdin's method, and our own script averages over energy, so counts and shares are approximate.", "A shell's centre is the mean energy of the middle 80% of its filled states, over all its element's atoms, and its marks are the means around their 10% and 90% points. Its count includes its share of the bonds, so a formally empty shell has one too.", "Energies are from the Fermi level, and states are counted down to −12 eV, or −17 for Ti 3d, Sn 5s and Sn 5p. A shell may have gaps between its marks, so its centre is a mean and needn't be a level. Weight in a distant band can pull a mark far out, and the centre too.", "Densities of states are of both spins, and are converged to about 5%, except beside narrow peaks and in dips. Those at the Fermi level are averaged over about 0.1 eV, so beside a steep edge they take in its tail.", "The rest of the states lies in shells that aren't named, such as most elements' outer s, or in no orbital, as between the atoms. Most metals' empty p shells aren't projected on, so their neighbours' counts and shares take in part of that weight.", "These states are calculated without spin–orbit coupling, which would split Sn 5p.", "The remaining notes are on the crystal's structure and ground state.", "r²SCAN puts the magnetic metals Cr, Fe and Co too low in energy beside many of their compounds, so one that has been made can seem unstable, most of all where that element is among its competing phases.", "r²SCAN can give a metal moments that are too large, or that the real one lacks, and can choose the wrong order."], "structure": {"cell": {"a": 6.187}, "sites": [["Ti", "4a", 0, 0, 0], ["Co", "4c", 0.25, 0.25, 0.25], ["Ru", "4d", 0.75, 0.75, 0.75], ["Sn", "4b", 0.5, 0.5, 0.5]], "relaxed_in": "r²SCAN", "starting_structure": "a calculated one from the Open Quantum Materials Database"}, "values": {"filled_shells": {"Ti 3d": {"electrons_per_atom": 2.8, "centre_eV": -2.37, "lower_mark_eV": -5.0, "upper_mark_eV": -0.8}, "Co 3d": {"electrons_per_atom": 7.9, "centre_eV": -2.31, "lower_mark_eV": -3.9, "upper_mark_eV": -1.0}, "Ru 4d": {"electrons_per_atom": 7.6, "centre_eV": -2.6, "lower_mark_eV": -4.8, "upper_mark_eV": -1.1}, "Sn 5s": {"electrons_per_atom": 1.3, "centre_eV": -8.94, "lower_mark_eV": -10.0, "upper_mark_eV": -4.9}, "Sn 5p": {"electrons_per_atom": 3.0, "centre_eV": -4.17, "lower_mark_eV": -6.0, "upper_mark_eV": -1.4}}, "states_at_the_fermi_level_per_eV_per_atom": 0.37, "mean_states_per_eV_per_atom_in_ranges_from_the_fermi_level": {"−1.5 to 0 eV": 0.8, "−0.3 to 0 eV": 0.32, "0 to 0.3 eV": 0.42, "0 to 1.5 eV": 0.79}, "shares_at_the_fermi_level_percent": {"Ti 3d": 32, "Ru 4d": 25, "Co 3d": 22, "Sn 5p": 13, "Sn 5s": 1, "the rest": 7}, "states_at_the_fermi_level_per_eV_per_atom_of_its_element": {"Ti 3d": 0.47, "Co 3d": 0.32, "Ru 4d": 0.37, "Sn 5s": 0.014, "Sn 5p": 0.19}}, "ground_state": {"method": "r²SCAN", "program": "our DFT code", "energy_above_hull_meV_per_atom": 67, "magnetic_order": "antiferromagnetic"}, "notes_on_the_results": {"notes": ["Within 1.5 eV of the Fermi level the density of states, per eV and atom and averaged over about 0.1 eV, is highest (2.49) at +1.25 eV. Within 1.5 eV of the Fermi level it is lowest (0.016) at +0.75 eV."]}, "run_times": {"this_property": ["Our DFT code, r²SCAN single point with density of states (8 atoms, 384 k-points, 2,475-point k-mesh for the density of states, spin-polarised): 32 s on 16 vCPUs (AMD EPYC)."]}}